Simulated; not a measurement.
{"formula": "Fe4NiAl5", "space_group": "Pmmm", "property": "magnetic ground state among collinear orders", "method": {"name": "r²SCAN", "program": "dft", "known_error": "On metals of V to Ni other than oxides and halides in our tests, it told rightly whether a magnet has a net moment or is an antiferromagnet in 82 of 96, made strong magnets' net moments 14% too large on average, and gave moments to 13 of 22 that have no magnetic order. Its competing phases and elements may have used any of our builds. Put on one zero, their energies agreed within 0.13 meV per atom in nine of ten, but about one magnetic run in fifty ended in another state."}, "notes": ["The moments are spins alone, and a site's is that within a sphere whose radius is about 0.4 of its atom's shortest bond.", "A label such as Fe1 counts that element's sites, in the structure's order.", "r²SCAN puts the magnetic metals Cr, Fe and Co too low in energy beside many of their compounds, so one that has been made can seem unstable, most of all where that element is among its competing phases.", "Plain r²SCAN's moments in the antiferromagnetic metals that we tested were about right where the measured ones are large, but 1 to 2 μB too high where those are about 2 μB or less. Plain r²SCAN also gives moments, small or large, to many metals that have no magnetic order."], "caution": "Some of these results are doubtful; see the notes after them.", "values": {"magnetic_order": "antiferromagnetic", "kind_of_order_is_decided_in_this_method": true, "net_moment_μB_per_formula_unit": 0.0, "site_moments_μB": {"Fe1": [2.26, -2.26], "Fe2": [2.27, -2.27]}, "list_of_orders": [{"order": "the ground state's order (spins opposed in half of the Fe1–Fe1 pairs at 2.86 Å, all of the Fe2–Fe2 pairs at 3.11 Å, all of the Fe1–Fe2 pairs at 3.11 Å and none of the Fe1–Fe1 pairs at 5.95 Å)", "energy_meV_per_magnetic_atom": -56}, {"order": "spins opposed in half of the Fe1–Fe1 pairs at 2.86 Å, all of the Fe2–Fe2 pairs at 3.11 Å, all of the Fe1–Fe2 pairs at 3.11 Å and all of the Fe1–Fe1 pairs at 5.95 Å", "energy_meV_per_magnetic_atom": -48}, {"order": "spins opposed in all of the Fe1–Fe1 pairs at 2.86 Å, all of the Fe2–Fe2 pairs at 3.11 Å, none of the Fe1–Fe2 pairs at 3.11 Å and none of the Fe1–Fe1 pairs at 5.95 Å", "energy_meV_per_magnetic_atom": -17.1}, {"order": "parallel spins", "energy_meV_per_magnetic_atom": 0}]}, "structure": {"cell": {"a": 2.726, "b": 2.984, "c": 15.288}, "sites": [["Fe", "2q", 0, 0, 0.1947], ["Fe", "2q", 0, 0, 0.3983], ["Ni", "1a", 0, 0, 0], ["Al", "1h", 0.5, 0.5, 0.5], ["Al", "2t", 0.5, 0.5, 0.0939], ["Al", "2t", 0.5, 0.5, 0.2966]], "relaxed_in": "r²SCAN", "starting_structure": "a calculated one from the Alexandria database"}, "ground_state": {"method": "r²SCAN", "program": "dft", "energy_above_hull_meV_per_atom": 46}, "notes_on_the_results": {"notes": ["By their coarse meshes of k-points, the list's energies can be several meV off.", "The crystal's relaxation began in space group P4/mmm with 10 atoms in the primitive cell, and didn't keep that symmetry.", "Spins are parallel out to 2.73 Å, and opposed in all of the Fe1–Fe1 pairs at 2.98 Å and in all of the Fe2–Fe2 pairs at 2.98 Å.", "This is the lowest state found from 38 collinear starts. The list's distances and energies, per Fe, are from rougher runs with fewer k-points, on one structure from earlier in the search, far from the final one. With the two compared states relaxed and with the full k-points, this state lies 123 meV per Fe below parallel spins. The list leaves out further states, from −10.5 up.", "This order ends lower than in the list, after a relaxation that strains the crystal by up to 4.7%.", "A start with parallel spins that is relaxed from this order's structure ends 10.3 meV per Fe above it. So the larger difference holds a change of structure, and isn't only a coupling of the spins."]}}